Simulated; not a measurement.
{"formula": "FrCu2Cl3", "space_group": "Cmcm", "property": "relaxed structure and formation energy", "method": {"name": "r²SCAN+rVV10", "program": "dft", "known_error": "On compounds with a large volume per atom in our tests, it missed measured formation enthalpies by 0.06 eV per atom and volumes by 1.7% on average."}, "notes": ["The values with spin–orbit coupling rest on a further run, with no atom moved. All the others leave it out.", "The hull is built from a list of measured and predicted phases of these elements, in the same method. Most of those were relaxed by a learned potential and then loosely by DFT, which in a few left the potential's cell as it was.", "A label such as Cl1 counts that element's sites, in the structure's order.", "The formation energy is relative to bcc Fr (a calculated form, as the solid has never been made), fcc Cu and Cl₂ molecules.", "Our list of phases has no other structure of this formula, so none was compared.", "Nearly all the compounds of Fr from which the hull is built are copies of like elements' compounds, so a missing competing phase is likelier than usual.", "r²SCAN binds monovalent Cu in halides too weakly against divalent Cu and the metal, by 0.3 to 0.5 eV for each Cu atom in our tests against measurement. So it makes the real CuCl, CuBr and CuI unstable, and halides with less Cu too stable.", "Francium has no stable isotope, so this crystal is radioactive.", "r²SCAN+rVV10 puts Cu's and Ag's filled d levels too high, so such a compound's gap is typically 1 to 2 eV too narrow, and can close."], "values": {"formation_energy_eV_per_atom": -1.188, "energy_above_hull_meV_per_atom": 22, "band_gap_eV": 1.9, "gap_is_direct": true, "least_direct_gap_eV": 1.9, "density_g_per_cm3": 5.02, "volume_Å3_per_atom": 25.18, "magnetic_order": "none", "formation_energy_with_spin_orbit_eV_per_atom": -1.187, "band_gap_with_spin_orbit_eV": 1.89, "least_direct_gap_with_spin_orbit_eV": 1.89, "dimensions_of_bonding": 3, "is_polar": false, "nearest_neighbours_Å": {"Cu–Cl": 2.3, "Fr–Cl": 3.53}, "neighbours": {"Fr": "10 Cl at 3.53 to 3.90 Å [2 more Cl at 4.64 Å]", "Cu": "4 Cl (2 at 2.30 and 2 at 2.41 Å) and 3 Cu (1 at 2.59 and 2 at 2.80 Å) [CuCl₄ tetrahedron, angles 107 to 115°]", "Cl1": "4 Cu at 2.41 Å and 2 Fr at 3.69 Å", "Cl2": "2 Cu at 2.30 Å (75° apart) and 4 Fr (2 at 3.53, 1 at 3.60 and 1 at 3.90 Å)"}, "lowest_mixture_of_other_formulas": [{"formula": "FrCuCl3", "space_group": "P6_122", "share_of_atoms": 0.833, "formation_energy_eV_per_atom": -1.452, "structure_is_by_analogy": true}, {"formula": "Cu", "share_of_atoms": 0.167}], "energy_above_that_mixture_meV_per_atom": 22}, "structure": {"cell": {"a": 9.217, "b": 11.724, "c": 5.591}, "sites": [["Fr", "4c", 0, 0.1691, 0.25], ["Cu", "8e", 0.3594, 0, 0], ["Cl", "4c", 0, 0.6259, 0.25], ["Cl", "8g", 0.2237, 0.8866, 0.25]], "relaxed_in": "r²SCAN+rVV10", "before_relaxation": {"source": "a guess, made by putting other elements into another crystal's structure, with its cell estimated from like compounds, by learned potentials and a fit to DFT's volumes", "space_group": "Cmcm", "cell": {"a": 9.812, "b": 12.444, "c": 5.266}, "sites": [["Fr", "4c", 0, 0.1783, 0.25], ["Cu", "8e", 0.3614, 0, 0], ["Cl", "4c", 0, 0.6232, 0.25], ["Cl", "8g", 0.2277, 0.8866, 0.25]]}}, "notes_on_the_results": {"notes": ["DFT reaches this structure both by itself and after a learned potential has taken the relaxation's first steps. No distortion of lower symmetry was looked for, except any that an order of spins or orbitals brings, so the crystal may be unstable against one.", "Through its 4 Cl, Cu shares edges with 3 Cu, and corners with 2 Cu (Cu–Cl–Cu 104°). That count leaves out Fr.", "The relaxed crystal is itself among the listed phases, one built by analogy with a form of CsCu₂Cl₃.", "No moments survive from a start with parallel spins.", "The band gap is direct, at Γ."]}, "run_times": {"relaxation_and_ground_state": ["The learned potential PET-MAD, first guess at the structure, which DFT may not use (12 atoms): 15 s on 4 vCPUs (AMD EPYC).", "r²SCAN+rVV10 single point, 4 runs (12 atoms): from 34 s (24 k-points) to 74 s (32 k-points, spin-polarised) on 4 vCPUs (Intel Xeon), summing to 3.8 min.", "r²SCAN+rVV10 relaxation, 3 runs (12 atoms): from 56 s (24 k-points, 2 steps) to 2.4 min (32 k-points, 6 steps) on 4 vCPUs (Intel Xeon), summing to 5.3 min.", "r²SCAN+rVV10 single point with band energies (12 atoms, 36 k-points, bands at 56 k-points): 18 s on 16 vCPUs (Intel Xeon).", "r²SCAN+rVV10 single point with band energies (12 atoms, 36 k-points, bands at 4 k-points): 38 s on 4 vCPUs (Intel Xeon).", "r²SCAN+rVV10+SOC single point with band energies (12 atoms, 24 k-points, bands at 10 k-points): 90 s on 16 vCPUs (Intel Xeon).", "Together these used 69 vCPU-minutes."]}}